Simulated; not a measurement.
{"series": "Core levels after adsorption of ammonia and the primary amines, RNH2, on bare Co(0001)", "what_changes": "the group R", "about": "These values are gathered from the members' own records, and the series may have further members that aren't given here. A pair of members is compared in the methods that have both. The methods disagree on it if two put it in opposite orders, each by more than any stated margin, and it's otherwise too close to tell if one is within that margin. Signs are counted likewise. A percentage is null where the mean size is within the margin. Agreement between methods doesn't show that they're right.", "quantities": [{"quantity": "N 1s binding energy from the Fermi level, in eV", "methods_and_checks": ["Plane-wave PAW DFT in VASP 6.6.1, as the difference of total energies with and without a core hole, corrected on a surface for the hole's periodic images. Each functional takes the same structure, which r²SCAN+rVV10 in our DFT code relaxed, mostly from a learned potential's proposal. Each element's binding energies are tied to one measured line, so the functionals' agreement on their size shows little, and it's their changes between members that test them. The runs have a frozen core, and on our test molecules r²SCAN's 2p shifts of Al, Si, P and S were on average 6 to 7% larger than all-electron PySCF's, by up to 0.6 eV, and some metals' were off by as large a share or more. A small shift whose initial- and final-state parts nearly cancel can be off by a larger one. A member with unlike atoms of an element gives the sort that its note names. Unless the quantity names an element, that atom can be of another element from one member to the next, as the one that binds comes first. Outside metals each face has its own zero, its vacuum level, so a change of binding energy between faces includes that of their potentials, and spectra wouldn't show it as it stands. Members can differ in their site and coverage, and their own records have the known errors."], "members": [{"member": "NH3", "note": "1s of N in NH3, bonded to 3 H, and to Co of the surface", "r²SCAN": 399.94, "RPBE": 399.98, "PBEsol": 399.93}, {"member": "BuNH2", "note": "1s of N in BuNH2, bonded to 2 H and C, and to Co of the surface; its sort is unchecked against measurements", "r²SCAN": 399.62, "RPBE": 399.7, "PBEsol": 399.67}, {"member": "aniline", "note": "1s of N in aniline, bonded to 2 H and C, and to Co of the surface; its sort is unchecked against measurements", "r²SCAN": 400.42, "RPBE": 400.37, "PBEsol": 400.38}], "agreement": {"margin": 0.1, "all methods": {"on_each_member's_sign": {"agree": 3, "disagree": 0}, "on_each_pair's_order": {"agree": 3, "disagree": 0}}, "RPBE against r²SCAN": {"on_each_member's_sign": {"agree": 3, "disagree": 0}, "on_each_pair's_order": {"agree": 3, "disagree": 0}, "mean_difference": 0.0233, "mean_absolute_difference_as_percent_of_the_mean_size": 0.0, "mean_absolute_difference_in_changes_between_members_as_percent_of_their_mean_size": 16.2}, "PBEsol against r²SCAN": {"on_each_member's_sign": {"agree": 3, "disagree": 0}, "on_each_pair's_order": {"agree": 3, "disagree": 0}, "mean_difference": 0.0, "mean_absolute_difference_as_percent_of_the_mean_size": 0.0, "mean_absolute_difference_in_changes_between_members_as_percent_of_their_mean_size": 11.3}}}, {"quantity": "shift of the named atom's line from the free molecule's, in eV", "methods_and_checks": ["Plane-wave PAW DFT in VASP 6.6.1, as the difference of total energies with and without a core hole, corrected on a surface for the hole's periodic images. Each functional takes the same structure, which r²SCAN+rVV10 in our DFT code relaxed, mostly from a learned potential's proposal. Each element's binding energies are tied to one measured line, so the functionals' agreement on their size shows little, and it's their changes between members that test them. The runs have a frozen core, and on our test molecules r²SCAN's 2p shifts of Al, Si, P and S were on average 6 to 7% larger than all-electron PySCF's, by up to 0.6 eV, and some metals' were off by as large a share or more. A small shift whose initial- and final-state parts nearly cancel can be off by a larger one. A member with unlike atoms of an element gives the sort that its note names. Unless the quantity names an element, that atom can be of another element from one member to the next, as the one that binds comes first. Outside metals each face has its own zero, its vacuum level, so a change of binding energy between faces includes that of their potentials, and spectra wouldn't show it as it stands. Members can differ in their site and coverage, and their own records have the known errors."], "members": [{"member": "NH3", "note": "1s of N in NH3, bonded to 3 H, and to Co of the surface; counted from free NH3's N bonded to 3 H", "r²SCAN": -0.57, "RPBE": -0.76, "PBEsol": -0.49}, {"member": "BuNH2", "note": "1s of N in BuNH2, bonded to 2 H and C, and to Co of the surface; counted from free BuNH2's N bonded to 2 H and C; its sort is unchecked against measurements", "r²SCAN": -0.12, "RPBE": -0.23, "PBEsol": -0.02}, {"member": "aniline", "note": "1s of N in aniline, bonded to 2 H and C, and to Co of the surface; counted from free aniline's N bonded to 2 H and C; its sort is unchecked against measurements", "r²SCAN": 0.15, "RPBE": -0.05, "PBEsol": 0.18}], "agreement": {"margin": 0.1, "all methods": {"on_each_member's_sign": {"agree": 1, "disagree": 0, "too_close_to_tell": 2}, "on_each_pair's_order": {"agree": 3, "disagree": 0}}, "RPBE against r²SCAN": {"on_each_member's_sign": {"agree": 2, "disagree": 0, "too_close_to_tell": 1}, "on_each_pair's_order": {"agree": 3, "disagree": 0}, "mean_difference": -0.167, "mean_absolute_difference_as_percent_of_the_mean_size": 59.5, "mean_absolute_difference_in_changes_between_members_as_percent_of_their_mean_size": 12.5}, "PBEsol against r²SCAN": {"on_each_member's_sign": {"agree": 2, "disagree": 0, "too_close_to_tell": 1}, "on_each_pair's_order": {"agree": 3, "disagree": 0}, "mean_difference": 0.07, "mean_absolute_difference_as_percent_of_the_mean_size": 25.0, "mean_absolute_difference_in_changes_between_members_as_percent_of_their_mean_size": 9.7}}}, {"quantity": "shift from the substrate's own line, of a surface atom that the species has changed, in eV", "methods_and_checks": ["Plane-wave PAW DFT in VASP 6.6.1, as the difference of total energies with and without a core hole, corrected on a surface for the hole's periodic images. Each functional takes the same structure, which r²SCAN+rVV10 in our DFT code relaxed, mostly from a learned potential's proposal. Each element's binding energies are tied to one measured line, so the functionals' agreement on their size shows little, and it's their changes between members that test them. The runs have a frozen core, and on our test molecules r²SCAN's 2p shifts of Al, Si, P and S were on average 6 to 7% larger than all-electron PySCF's, by up to 0.6 eV, and some metals' were off by as large a share or more. A small shift whose initial- and final-state parts nearly cancel can be off by a larger one. A member with unlike atoms of an element gives the sort that its note names. Unless the quantity names an element, that atom can be of another element from one member to the next, as the one that binds comes first. Outside metals each face has its own zero, its vacuum level, so a change of binding energy between faces includes that of their potentials, and spectra wouldn't show it as it stands. Members can differ in their site and coverage, and their own records have the known errors."], "members": [{"member": "NH3", "note": "2p3/2 of surface Co bonded to 9 Co, and to N of the species; its own record has a doubt", "r²SCAN": -0.08, "RPBE": -0.1, "PBEsol": -0.1}, {"member": "BuNH2", "note": "2p3/2 of surface Co bonded to 9 Co, and to N of the species; its own record has a doubt; its sort is unchecked against measurements", "r²SCAN": -0.08, "RPBE": -0.11, "PBEsol": -0.11}, {"member": "aniline", "note": "2p3/2 of surface Co bonded to 9 Co, and to C of the species; its own record has a doubt; its sort is unchecked against measurements", "r²SCAN": -0.07, "RPBE": -0.13, "PBEsol": -0.14}], "agreement": {"margin": 0.1, "all methods": {"on_each_member's_sign": {"agree": 0, "disagree": 0, "too_close_to_tell": 3}, "on_each_pair's_order": {"agree": 0, "disagree": 0, "too_close_to_tell": 3}}, "RPBE against r²SCAN": {"on_each_member's_sign": {"agree": 0, "disagree": 0, "too_close_to_tell": 3}, "on_each_pair's_order": {"agree": 0, "disagree": 0, "too_close_to_tell": 3}, "mean_difference": -0.0367, "mean_absolute_difference_as_percent_of_the_mean_size": null, "mean_absolute_difference_in_changes_between_members_as_percent_of_their_mean_size": null}, "PBEsol against r²SCAN": {"on_each_member's_sign": {"agree": 0, "disagree": 0, "too_close_to_tell": 3}, "on_each_pair's_order": {"agree": 0, "disagree": 0, "too_close_to_tell": 3}, "mean_difference": -0.04, "mean_absolute_difference_as_percent_of_the_mean_size": null, "mean_absolute_difference_in_changes_between_members_as_percent_of_their_mean_size": null}}}, {"quantity": "C 1s binding energy from the Fermi level, in eV", "methods_and_checks": ["Plane-wave PAW DFT in VASP 6.6.1, as the difference of total energies with and without a core hole, corrected on a surface for the hole's periodic images. Each functional takes the same structure, which r²SCAN+rVV10 in our DFT code relaxed, mostly from a learned potential's proposal. Each element's binding energies are tied to one measured line, so the functionals' agreement on their size shows little, and it's their changes between members that test them. The runs have a frozen core, and on our test molecules r²SCAN's 2p shifts of Al, Si, P and S were on average 6 to 7% larger than all-electron PySCF's, by up to 0.6 eV, and some metals' were off by as large a share or more. A small shift whose initial- and final-state parts nearly cancel can be off by a larger one. A member with unlike atoms of an element gives the sort that its note names. Unless the quantity names an element, that atom can be of another element from one member to the next, as the one that binds comes first. Outside metals each face has its own zero, its vacuum level, so a change of binding energy between faces includes that of their potentials, and spectra wouldn't show it as it stands. Members can differ in their site and coverage, and their own records have the known errors."], "members": [{"member": "BuNH2", "note": "1s of C in BuNH2, bonded to 2 H, N and C; its own record has a doubt; its sort is unchecked against measurements. With a hole in every cell the work function is under 2 eV, so the species probably draws too many electrons.", "r²SCAN": 285.92, "RPBE": 285.97, "PBEsol": 285.89}, {"member": "aniline", "note": "1s of C in aniline, bonded to H and 2 C, and to Co of the surface; the mean of 3 at 284.47 and 1 at 284.76 in r²SCAN; its sort is unchecked against measurements", "r²SCAN": 284.54, "RPBE": 284.56, "PBEsol": 284.64}], "agreement": {"margin": 0.1, "all methods": {"on_each_member's_sign": {"agree": 2, "disagree": 0}, "on_each_pair's_order": {"agree": 1, "disagree": 0}}, "RPBE against r²SCAN": {"on_each_member's_sign": {"agree": 2, "disagree": 0}, "on_each_pair's_order": {"agree": 1, "disagree": 0}, "mean_difference": 0.035, "mean_absolute_difference_as_percent_of_the_mean_size": 0.0, "mean_absolute_difference_in_changes_between_members_as_percent_of_their_mean_size": 2.2}, "PBEsol against r²SCAN": {"on_each_member's_sign": {"agree": 2, "disagree": 0}, "on_each_pair's_order": {"agree": 1, "disagree": 0}, "mean_difference": 0.035, "mean_absolute_difference_as_percent_of_the_mean_size": 0.0, "mean_absolute_difference_in_changes_between_members_as_percent_of_their_mean_size": 9.4}}}]}